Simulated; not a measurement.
{"formula": "Y2Pd4GaGe3", "space_group": "P-4m2", "property": "relaxed structure and formation energy", "method": {"name": "r²SCAN", "program": "dft", "known_error": "On alloys and other crystals with few anions or none in our tests, it missed measured formation enthalpies by 0.05 eV per atom and volumes by 1.5% on average. Its competing phases and elements may have used any of our builds. Put on one zero, their energies agreed within 0.13 meV per atom in nine of ten, but about one magnetic run in fifty ended in another state."}, "notes": ["A learned potential took the relaxation's first steps, and DFT finished it. No distortion of lower symmetry was looked for, except any that an order of spins or orbitals brings, so the crystal may be unstable against one.", "The hull is built from a list of measured and predicted phases of these elements, in the same method. Most of those were relaxed by a learned potential and then loosely by DFT, which in a few left the potential's cell as it was.", "In our tests the cohesive energies of 22 transition metals missed by 0.4 eV per atom on average, and a compound carries its elements' errors in proportion.", "The states at the Fermi level are averaged over about 0.1 eV.", "A label such as Pd1 counts that element's sites, in the structure's order.", "Our list of phases has no other structure of this formula, so none was compared."], "values": {"formation_energy_eV_per_atom": -0.839, "energy_above_hull_meV_per_atom": 28, "cohesive_energy_eV_per_atom": 4.75, "band_gap_eV": 0.0, "states_at_fermi_level_per_eV_per_atom": 0.49, "unenhanced_sommerfeld_coefficient_mJ_per_K2_per_mol_of_atoms": 1.15, "density_g_per_cm3": 8.13, "volume_Å3_per_atom": 18.21, "magnetic_order": "none", "dimensions_of_bonding": 3, "is_polar": false, "nearest_neighbours_Å": {"Pd–Ge": 2.42, "Pd–Ga": 2.51, "Y–Ge": 3.19}, "neighbours": {"Y": "6 Ge (4 at 3.19 and 2 at 3.34 Å), 8 Pd (4 at 3.21 and 4 at 3.33 Å) and 2 Ga at 3.34 Å [1 more Ge at 3.97 Å]", "Pd1 and Pd2": "4 Ge at 2.51 Å, 4 Pd at 2.96 Å and 4 Y at 3.33 Å", "Pd3": "3 Ge (1 at 2.42 and 2 at 2.51 Å), 2 Ga at 2.51 Å and 4 Y at 3.21 Å", "Ga": "4 Pd at 2.51 Å, 4 Ge at 2.96 Å and 4 Y at 3.34 Å [distorted cuboctahedron]", "Ge1": "4 Pd at 2.51 Å, 4 Ga at 2.96 Å and 4 Y at 3.34 Å [distorted cuboctahedron]", "Ge2": "5 Pd (1 at 2.42 and 4 at 2.51 Å) and 4 Y at 3.19 Å"}, "lowest_mixture_of_other_formulas": [{"formula": "Y3Pd4Ge4", "space_group": "Immm", "share_of_atoms": 0.55, "formation_energy_eV_per_atom": -0.957, "structure_is_by_analogy": true}, {"formula": "YPd2Ge2", "space_group": "I4/mmm", "share_of_atoms": 0.25, "formation_energy_eV_per_atom": -0.837, "structure_is_by_analogy": true}, {"formula": "PdGa", "space_group": "P2_13", "share_of_atoms": 0.2, "formation_energy_eV_per_atom": -0.656, "structure_is_from": "the Materials Project"}], "energy_above_that_mixture_meV_per_atom": 28}, "structure": {"cell": {"a": 4.19, "c": 10.372}, "sites": [["Y", "2g", 0, 0.5, 0.2491], ["Pd", "1a", 0, 0, 0], ["Pd", "1b", 0.5, 0.5, 0], ["Pd", "2g", 0, 0.5, 0.6329], ["Ga", "1c", 0.5, 0.5, 0.5], ["Ge", "1d", 0, 0, 0.5], ["Ge", "2g", 0, 0.5, 0.8661]], "relaxed_in": "r²SCAN", "before_relaxation": {"source": "a calculated one from the Alexandria database", "space_group": "P-4m2", "cell": {"a": 4.247, "c": 10.345}, "sites": [["Y", "2g", 0, 0.5, 0.2508], ["Pd", "1a", 0, 0, 0], ["Pd", "1b", 0.5, 0.5, 0], ["Pd", "2g", 0, 0.5, 0.6337], ["Ga", "1c", 0.5, 0.5, 0.5], ["Ge", "1d", 0, 0, 0.5], ["Ge", "2g", 0, 0.5, 0.8685]]}}, "notes_on_the_results": {"notes": ["The formation energy is relative to hcp Y (ferromagnetic in r²SCAN, unlike the real metal; the moments lower that metal by about 40 meV per Y atom), fcc Pd (ferromagnetic in r²SCAN, unlike the real metal; the moments lower that metal by about 10 meV per Pd atom), α-Ga and diamond Ge.", "No lower state came from starting with parallel or opposed spins."]}, "run_times": {"relaxation_and_ground_state": ["The learned potential PET-MAD, first guess at the structure, which DFT may not use (10 atoms): 13 s on 4 vCPUs (AMD EPYC).", "r²SCAN single point, 9 runs (10 atoms): from 12 s (64 k-points, spin-polarised) to 26 s (486 k-points) on 4 vCPUs (AMD EPYC), summing to 2.7 min.", "r²SCAN single point, 3 runs (20 atoms, spin-polarised, light settings): from 18 s (98 k-points) to 32 s (128 k-points) on 16 vCPUs (AMD EPYC), summing to 74 s.", "r²SCAN relaxation (10 atoms, 200 k-points, 6 steps): 30 s on 4 vCPUs (AMD EPYC).", "r²SCAN single point with band energies (10 atoms, 256 k-points, bands at 126 k-points): 16 s on 16 vCPUs (AMD EPYC).", "Together these used 38 vCPU-minutes."]}}